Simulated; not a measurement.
{"formula": "FrY(BH4)4", "space_group": "I4_1/a", "property": "electric field gradients and quadrupole couplings", "method": {"name": "r²SCAN", "program": "dft", "known_error": "In our tests on 74 crystals, 83 quadrupole couplings of various elements lay typically 10% from the measured ones, and within 25% four times in five, though small ones can be far off."}, "notes": ["The gradients are for atoms at rest. Vzz is the tensor's principal value of largest size. A coupling is the size of eQVzz/h, for the isotope's tabulated quadrupole moment Q (Stone, IAEA, INDC(NDS)-0833, 2021). A site's number counts its element's sites in the structure's order.", "We haven't compared a gradient at Fr with measurement, so the known error doesn't cover it.", "Our tests had no ²H.", "The values leave out spin–orbit coupling.", "The remaining notes are on the crystal's structure and ground state.", "Nearly all the compounds of Fr from which the hull is built are copies of like elements' compounds, so a missing competing phase is likelier than usual.", "The gap in r²SCAN is typically 20 to 30% too narrow, by our tests."], "values": {"sites": {"Fr": {"Vzz_1e21_V_per_m2": -6.45, "asymmetry": 0.0}, "Y": {"Vzz_1e21_V_per_m2": 1.9, "asymmetry": 0.0}, "B": {"Vzz_1e21_V_per_m2": -0.74, "asymmetry": 0.19, "Vzz_axis": "towards a neighbouring H", "isotope": "11B", "quadrupole_coupling_size_MHz": 0.725, "highest_NQR_line_MHz": 0.365}, "H1": {"Vzz_1e21_V_per_m2": 1.63, "asymmetry": 0.2, "isotope": "2H", "quadrupole_coupling_size_MHz": 0.113, "highest_NQR_line_MHz": 0.09}, "H2": {"Vzz_1e21_V_per_m2": 1.61, "asymmetry": 0.21, "isotope": "2H", "quadrupole_coupling_size_MHz": 0.111, "highest_NQR_line_MHz": 0.089}, "H3": {"Vzz_1e21_V_per_m2": 1.62, "asymmetry": 0.21, "isotope": "2H", "quadrupole_coupling_size_MHz": 0.112, "highest_NQR_line_MHz": 0.09}, "H4": {"Vzz_1e21_V_per_m2": 2.0, "asymmetry": 0.05, "isotope": "2H", "quadrupole_coupling_size_MHz": 0.138, "highest_NQR_line_MHz": 0.105}}}, "structure": {"origin_choice": 2, "cell": {"a": 7.598, "c": 19.006}, "sites": [["Fr", "4a", 0, 0.25, 0.125], ["Y", "4b", 0, 0.25, 0.625], ["B", "16f", 0.1091, -0.0015, 0.6954], ["H", "16f", 0.0458, 0.4681, 0.7091], ["H", "16f", 0.1156, 0.4678, 0.3684], ["H", "16f", 0.1159, 0.4446, 0.5444], ["H", "16f", 0.1277, 0.0849, 0.9792]], "relaxed_in": "r²SCAN", "starting_structure": "a guess, made by putting other elements into another crystal's structure, with its cell estimated from like compounds, by learned potentials and a fit to DFT's volumes"}, "ground_state": {"method": "r²SCAN", "program": "dft", "energy_above_hull_meV_per_atom": 0, "magnetic_order": "none"}, "notes_on_the_results": {"notes": ["By Löwdin's projections, B's p orbital along the axis of Vzz holds 1.04 electrons, and the two across it 0.87 each on average. These counts move charge from anions to cations, so they compare only between sites with like neighbours, and to about 0.03 electron. In our tests an imbalance of under 0.2 electron followed the gradient poorly."]}, "run_times": {"this_property": ["r²SCAN single point with electric field gradients (44 atoms, 75 k-points): 11 s on 16 vCPUs (Intel Xeon).", "r²SCAN single point (44 atoms, 75 k-points): 16 s on 16 vCPUs (Intel Xeon).", "Together these used 7.2 vCPU-minutes."]}}